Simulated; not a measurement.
{"formula": "Tl2CeBr5", "space_group": "Pnma", "property": "a calculation that gave no result", "of": {"calculation": "a core-hole calculation", "settings": {"element": "Tl", "functional": "hse06"}}, "method": {"name": "a core-hole calculation in HSE06, for the crystal as relaxed in r²SCAN+U (U = 1 eV on Ce)", "program": "dft"}, "notes": ["The remaining notes are on the crystal's structure and ground state.", "In our tests on UO₂, CeO₂ and CeF₃, the gap in r²SCAN+U was about 1 to 3 eV too narrow (against the measured gaps in Chen and Kaltsoyannis, J. Phys. Chem. C 126, 11426, 2022; Lukens et al., Chemical Science, 2023; and Itoh et al., Journal of Luminescence, 2009).", "r²SCAN+U can choose the wrong magnetic order, or give one to a crystal that really has none."], "caution": "The crystal's structure or ground state is in some doubt; see the notes after the results.", "structure": {"cell": {"a": 13.401, "b": 9.298, "c": 8.525}, "sites": [["Tl", "8d", 0.1704, 0.0071, 0.0609], ["Ce", "4c", 0.0057, 0.25, 0.5749], ["Br", "4c", 0.0052, 0.25, 0.9298], ["Br", "4c", 0.1876, 0.25, 0.381], ["Br", "4c", 0.2912, 0.25, 0.8412], ["Br", "8d", 0.0746, 0.5453, 0.6723]], "relaxed_in": "r²SCAN+U (U = 1 eV on Ce)", "starting_structure": "a calculated one from the Alexandria database"}, "ground_state": {"method": "r²SCAN+U", "program": "dft", "energy_above_hull_meV_per_atom": 0, "magnetic_order": "ferromagnetic", "kind_of_order_is_decided_in_this_method": false}, "notes_on_the_results": {"notes": ["The electrons did not reach self-consistency.", "The remaining notes are on the crystal's structure and ground state.", "The magnetic order is undecided, since the lowest states are too close to rank with confidence.", "The gap depends on the order: in r²SCAN+U and on the same k-points, another state, with opposed spins and no net moment, has a gap that is 0.07 eV wider."]}, "run_times": {"this_calculation": ["HSE06 single point (32 atoms, 8 k-points, spin-polarised): 28 min on 16 vCPUs (Intel Xeon).", "PBEsol+U DFPT permittivity and Born charges with their ground state (32 atoms, 24 k-points, 144-point k-mesh for the field's response in a reduced basis, spin-polarised): 15 min on 32 vCPUs (Intel Xeon).", "pydefect, image-charge correction: 2 s on 4 vCPUs (AMD EPYC).", "HSE06 ΔSCF core-level binding energy from a ground state and a core-hole run, with its SCF unconverged (64 atoms, 4 k-points, spin-polarised): 60 min on 32 vCPUs (AMD EPYC).", "Together these used 48 vCPU-hours."]}}